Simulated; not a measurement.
{"formula": "Mn2Rh", "space_group": "Pnma", "property": "altermagnetism and spin splitting", "method": {"name": "r²SCAN", "program": "dft", "known_error": "Its classing of a given order agreed with a second analysis for all 137 antiferromagnets in our tests, so it is as sure as the calculated order and structure."}, "notes": ["The remaining notes are on the crystal's structure and ground state.", "r²SCAN can give a metal moments that are too large, or that the real one lacks, and can choose the wrong order.", "r²SCAN's large moments on Mn made several metals' volumes over 5% too large in our tests."], "values": {"is_altermagnet": false, "largest_spin_moment_within_a_sphere_μB": 3.83, "best_other_order_less_best_altermagnet_meV_per_magnetic_atom": -122}, "structure": {"cell": {"a": 5.421, "b": 3.821, "c": 8.118}, "sites": [["Mn", "4c", 0.1117, 0.25, 0.2627], ["Mn", "4c", 0.1354, 0.25, 0.9185], ["Rh", "4c", 0.1367, 0.25, 0.5883]], "relaxed_in": "r²SCAN", "starting_structure": "a calculated one from the Alexandria database"}, "ground_state": {"method": "r²SCAN", "program": "dft", "energy_above_hull_meV_per_atom": 0, "magnetic_order": "antiferromagnetic"}, "notes_on_the_results": {"notes": ["In the calculated order, spins are opposed in all of the Mn1–Mn2 pairs at 2.67 Å and in none of the Mn1–Mn1 pairs at 2.72 Å. An element's sites are numbered as they come in the structure. The real crystal's pattern can be another.", "It isn't an altermagnet, since an inversion takes one spin's atoms to the other's, which makes the two spins' bands the same at every k-point. Of the orders that were searched, the best altermagnet lies 122 meV per Mn higher. That compares the best order of each sort on the structure and k-points of the search's rougher runs, and so leaves out what each gains by relaxing."]}}